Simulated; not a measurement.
{"formula": "ThWO4(TeO3)", "space_group": "P2_1/c", "property": "band gap", "method": {"name": "HSE06, without phonons or spin–orbit coupling, but for the values that name the coupling", "program": "dft"}, "notes": ["The change that spin–orbit coupling makes to the gap is from HSE06 made self-consistent with it."], "structure": {"cell": {"a": 4.129, "b": 8.567, "c": 15.392, "beta": 92.88}, "sites": [["Th", "4e", 0.0037, 0.1373, 0.2752], ["W", "4e", 0.1046, 0.151, 0.5548], ["Te", "4e", 0.4167, 0.575, 0.6074], ["O", "4e", 0.003, 0.0868, 0.4357], ["O", "4e", 0.0078, 0.096, 0.848], ["O", "4e", 0.0281, 0.1477, 0.0405], ["O", "4e", 0.0374, 0.1366, 0.6758], ["O", "4e", 0.4726, 0.6458, 0.9449], ["O", "4e", 0.4909, 0.7333, 0.1688], ["O", "4e", 0.4934, 0.0699, 0.1991]], "relaxed_in": "r²SCAN", "starting_structure": "a measured one from the Crystallography Open Database"}, "values": {"band_gap_eV": 4.57, "gap_type": "direct", "valence_top_at": "Γ", "conduction_bottom_at": "Γ", "least_direct_gap_eV": 4.57, "band_gap_with_spin_orbit_eV": 4.52, "least_direct_gap_with_spin_orbit_eV": 4.52}, "ground_state": {"method": "r²SCAN", "program": "dft", "energy_above_hull_meV_per_atom": 0, "band_gap_eV": 3.74, "band_gap_with_spin_orbit_eV": 3.68, "magnetic_order": "none"}, "notes_on_the_results": {"on_the_method": {"known_error": "In our tests on 35 oxides of early transition metals to which it gave over 4 eV, HSE06's gap was always wider than the measured one, mostly an edge of absorption, by 1.0 eV on average."}}, "run_times": {"this_property": ["HSE06 single point with band energies (40 atoms, 18 k-points, bands at 7 k-points): 50 s on 16 vCPUs (AMD EPYC).", "HSE06 single point (40 atoms, 8 k-points): 26 s on 16 vCPUs (AMD EPYC).", "HSE06+SOC single point (40 atoms, 8 k-points): 1.8 min on 32 vCPUs (AMD EPYC).", "Together these used 77 vCPU-minutes."]}}